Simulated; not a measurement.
{"formula": "YHfF7", "space_group": "P2_1", "property": "Seebeck coefficient against doping and temperature", "of": {"carriers": "holes"}, "method": {"name": "Boltzmann equation at a constant relaxation time, on HSE06's bands with spin–orbit coupling, as our own script fitted them to its levels and r²SCAN's", "program": "The DFT code and BoltzTraP2 26.3.1", "known_error": "In our only tests with gaps over 1 eV in r²SCAN, on three oxides and TiCoSb, whose gaps reach 2.2 eV, it fell short of all 14 measured coefficients, typically by a third."}, "notes": ["BoltzTraP2 interpolated the bands from 64 k-points that symmetry leaves distinct, and misses further points near the edges by about 1 meV.", "Each mass is that of one parabolic band with as many holes and the same conductivity or Seebeck coefficient.", "While one sign of carrier conducts, the coefficient depends on how the relaxation time changes with energy, and not on its length. The second set of values has scattering in proportion to the density of states, which in doped crystals missed measurements by more, nearly always falling short, and sometimes had the wrong sign.", "Doping only moves the Fermi level in the static crystal's bands, which is crude at 10²¹ per cm³. Phonon drag and polarons are left out, and whether the crystal can be so doped or so heated isn't calculated.", "The remaining notes are on the crystal's structure and ground state.", "The gap of a halide in r²SCAN is typically 25 to 35% too narrow, by our tests."], "caution": "Some of these results are doubtful; see the notes after them.", "structure": {"cell": {"a": 6.021, "b": 5.748, "c": 8.196, "beta": 103.04}, "sites": [["Y", "2a", 0.153, 0, 0.1872], ["Hf", "2a", 0.3154, 0.9922, 0.7256], ["F", "2a", 0.04, 0.2955, 0.0186], ["F", "2a", 0.0686, 0.2299, 0.7086], ["F", "2a", 0.0999, 0.7222, 0.7089], ["F", "2a", 0.2662, -0.0019, 0.4767], ["F", "2a", 0.3629, 0.9898, 0.9748], ["F", "2a", 0.4395, 0.2535, 0.2655], ["F", "2a", 0.4337, 0.729, 0.2546]], "relaxed_in": "r²SCAN", "starting_structure": "a calculated one from the Materials Project"}, "values": {"net_doping_per_cm3": [1e+18, 1e+19, 1e+20, 1e+21], "seebeck_coefficient_microvolt_per_K": {"300 K": [756, 557, 358, 154], "600 K": [801, 602, 404, 204], "900 K": [847, 649, 451, 255]}, "seebeck_coefficient_with_scattering_by_density_of_states_microvolt_per_K": {"300 K": [753, 555, 356, 153], "600 K": [816, 617, 419, 223], "900 K": [894, 696, 498, 306]}, "seebeck_coefficient_by_axis_microvolt_per_K": {"best conducting": {"300 K": [756, 557, 358, 152], "600 K": [796, 598, 399, 198], "900 K": [842, 644, 446, 249]}, "second": {"300 K": [761, 562, 366, 193], "600 K": [852, 655, 457, 261], "900 K": [879, 681, 483, 284]}, "third": {"300 K": [736, 537, 339, 149], "600 K": [842, 647, 450, 261], "900 K": [937, 742, 545, 353]}}, "conductivity_over_relaxation_time_1e18_per_ohm_m_s": {"300 K": [0.0016, 0.016, 0.15, 1.4], "600 K": [0.00089, 0.0089, 0.088, 0.8], "900 K": [0.00064, 0.0064, 0.064, 0.6]}, "conductivity_over_relaxation_time_by_axis_1e18_per_ohm_m_s": {"best conducting": {"300 K": [0.0044, 0.044, 0.43, 3.9], "600 K": [0.0024, 0.024, 0.24, 2.2], "900 K": [0.0017, 0.017, 0.17, 1.6]}, "second": {"300 K": [0.00025, 0.0025, 0.025, 0.2], "600 K": [0.0002, 0.002, 0.02, 0.19], "900 K": [0.00018, 0.0018, 0.018, 0.17]}, "third": {"300 K": [5.8e-05, 0.00058, 0.0056, 0.042], "600 K": [3.7e-05, 0.00037, 0.0037, 0.034], "900 K": [3.6e-05, 0.00036, 0.0036, 0.036]}}, "fermi_level_below_the_valence_band_top_eV": {"300 K": [-0.19, -0.13, -0.07, 0.0], "600 K": [-0.42, -0.3, -0.18, -0.05], "900 K": [-0.66, -0.48, -0.3, -0.12]}, "conductivity_mass_in_electron_masses": {"300 K": [18, 18, 18, 21], "600 K": [32, 32, 32, 35], "900 K": [44, 44, 44, 47]}, "seebeck_mass_in_electron_masses": {"300 K": [7.6, 7.6, 7.5, 6.4], "600 K": [5.4, 5.4, 5.4, 5.0], "900 K": [5.2, 5.2, 5.2, 5.1]}, "highest_power_factor_over_relaxation_time_1e10_W_per_m_K2_s": {"300 K": 3.5, "600 K": 3.3, "900 K": 3.9}, "doping_at_that_power_factor_per_cm3": {"300 K": 6e+20, "600 K": 1e+21, "900 K": 1e+21}, "seebeck_coefficient_at_that_power_factor_microvolt_per_K": {"300 K": 200, "600 K": 204, "900 K": 255}, "gap_of_these_bands_eV": 9.15}, "ground_state": {"method": "r²SCAN", "program": "dft", "energy_above_hull_meV_per_atom": 14, "magnetic_order": "none"}, "notes_on_the_results": {"notes": ["The holes are so heavy that they may hop rather than move in bands, which the calculation assumes.", "The bands are r²SCAN's, corrected by a fit to HSE06's own levels at 36 k-points. Near the edges the fit misses a point that is left out of it by about 6 meV, on average.", "The bands have a gap of 9.15 eV, against a gap of 7.55 eV in r²SCAN with spin–orbit coupling.", "Within 0.3 eV of their top, the valence bands have maxima at the zone-boundary point k = (0.5, 0, −0.5) (one valley), at the zone-boundary point k = (0, 0.5, 0.5) (one valley, 0.10 eV lower) and at Γ (one valley, 0.19 eV lower). Here k is in the reciprocal axes of the conventional cell. Valleys with a barrier of under 15 meV between them count as one.", "The values without an axis are for grains of all orientations side by side. In so low a symmetry the axes are the conductivity's principal ones, which are found anew at each doping and temperature. It can conduct under 5% as well along the third as it does at best, so the coefficient there is of little use.", "The highest power factor is sought among the dopings of 10¹⁷ to 10²¹ per cm³ that give the coefficient the carriers' own sign, and leave the Fermi level within 0.5 eV of the gap. At 600 and 900 K it is still rising at one of those limits."]}, "run_times": {"this_property": ["r²SCAN+SOC single point with band energies, 3 runs (18 atoms, 36 k-points): from 26 s (bands at 6 k-points) to 87 s (bands at 55 k-points) on 16 vCPUs (Intel Xeon), summing to 2.8 min.", "Gaussian-process model of a hybrid's correction to the bands, 3 runs: 1 to 2 s each on 4 vCPUs (Intel Xeon), summing to 4 s.", "HSE06+SOC single point with band energies, 2 runs (18 atoms, 12 k-points, light settings): 4.3 min (bands at 12 k-points) and 9.5 min (bands at 18 k-points) on 16 vCPUs (Intel Xeon).", "BoltzTraP2, band interpolation and Boltzmann transport (18 atoms, 46 bands, 64 irreducible k-points): 9 s on 4 vCPUs (Intel Xeon).", "BoltzTraP2, band interpolation and search for valleys (18 atoms, 46 bands, 64 irreducible k-points): 3 s on 4 vCPUs (Intel Xeon).", "Together these used 4.4 vCPU-hours."]}}